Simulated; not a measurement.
{"formula": "Si3N4", "space_group": "P6_3/m", "property": "a dopant's or impurity's charge states, levels and formation energy", "of": {"defect": "O on N's site", "site": ["N", "2c", "1/3", "2/3", 0.25]}, "series": ["Guests on N's site in Si3N4 (P6_3/m)", "O on N's site in different crystals"], "results": {"r²SCAN": {"method": {"name": "r²SCAN supercell at one k-point, searched from several starting structures in PBEsol, corrected for its size, and set against HSE06's band edges, with the energies of the states that are stable or nearly so from a larger supercell of 168 atoms", "program": "VASP 6.6.1 for the supercells and the alignment of the band edges, and our DFT code for the host's permittivities, gap in HSE06 and competing phases, with our own scripts for the search, the relaxations and the size correction", "known_error": "As it's run here, 16 levels of single donors were 0.12 eV from measured ones on average, or 39% of their mean depth. It gave no value for 4 more, which may be the harder ones. The tests of the method as it's run here weren't blind: the calculation, and our rules for which values count, were refined after results on those cases had been seen, though nothing was fitted to them. With earlier builds and no larger supercell, a blind test missed our pass mark on 20 donors, whose depths were 0.15 eV from measured ones on average (75% of the mean depth). Formation energies were checked only for 8 interstitial 3d metals in Si, and were 0.43 eV (16%) from measured ones on average, and mostly too low.", "formation_energies": "They are VASP's, all lowered by 0.05 eV, which is our DFT code's difference from it on single points at a charge of +1, each with its own elements. That is because VASP's PAW files here are lighter."}, "values": {"host_band_gap_in_HSE06_eV": 5.77, "stable_charges": [1, -1], "transition_levels": [{"charges": "+1/-1", "above_valence_band_eV": 4.0, "below_conduction_band_eV": 1.77}], "formation_energy_with_fermi_level_at_valence_band_top_eV": {"+1": -1.46, "0": 2.67, "-1": 6.54}, "formation_energy_with_fermi_level_in_mid_gap_eV": 1.43, "growth_for_these_energies": {"favours_the_defect": "most", "chemical_potentials_from_elements_at_0_K_eV": {"O": -4.66, "N": -2.23}, "in_equilibrium_with": ["elemental Si", "solid Si₂ON₂ from the Materials Project"]}}, "bader_charges": {"method": "Bader's partition of r²SCAN's density in our DFT code, on VASP's structures and spins, in units of e. They are usually much smaller than formal charges.", "by_the_cell's_charge": {"+1": {"guest": -1.73, "atom_that_it_replaces": -2.41, "nearest_neighbours": [{"element": "Si", "count": 3, "mean_charge": 3.22, "in_the_perfect_crystal": 3.22}]}, "−1": {"guest": -1.69, "atom_that_it_replaces": -2.41, "nearest_neighbours": [{"element": "Si", "count": 2, "mean_charge": 3.25, "in_the_perfect_crystal": 3.22}]}}}, "second_code": {"method": "Our DFT code repeated the stable states in r²SCAN as single points on VASP's structures and spins, with its own PAW files and its own energies of the elements. It then searched each for a lower electronic state, with the spin free and the atoms held. The structures, the band edges, any change in a larger supercell and any hydrogen-like estimate are taken from the first calculation, so those aren't checked.", "levels_above_valence_band": {"(+1/−1)": {"VASP_eV": 4.0, "dft_eV": 4.0, "difference_as_percent_of_the_gap": 0.1}}, "formation_energy_from_the_elements_in_mid_gap": {"VASP_eV": -0.95, "dft_eV": -1.0, "difference_as_percent": -5.7}, "search_by_charge": {"+1": "It found no state more than 0.05 eV lower.", "−1": "It found no state more than 0.05 eV lower."}}, "g0w0": {"method": "Our DFT code ran G₀W₀ from r²SCAN, without spin–orbit coupling, on the host's own cell, with a k-mesh of 5×2×2, and on the defect's closed shells, with the supercell's 84 sites and one k-point. A closed shell's quasiparticle gives the level with the atoms held, and our own code corrects that for the cell's size, taking its charge as a point. VASP's energy of the relaxation that follows is added where an electron leaves, and subtracted where one arrives. A level that takes several electrons at once is the mean of its steps. These levels weren't converged in the cell's size or checked against measurements, and a d or f level can depend strongly on the functional from which G₀W₀ starts.", "host's_gap_eV": 6.63, "levels": {"(+1/−1)": {"r²SCAN's_level_as_percent_of_HSE06's_gap": 69, "G₀W₀'s_level_above_its_valence_band_eV": 4.37, "as_percent_of_its_gap": 66, "steps": [{"from_charge": 1, "to_charge": 0, "G₀W₀'s_level_with_the_atoms_held_eV": 6.32, "r²SCAN's_relaxation_energy_eV": 1.66}, {"from_charge": -1, "to_charge": 0, "G₀W₀'s_level_with_the_atoms_held_eV": 2.98, "r²SCAN's_relaxation_energy_eV": 1.07, "change_in_a_larger_supercell_eV": 0.02}]}}}}, "HSE06": {"method": {"name": "HSE06 supercell at one k-point, with the atoms relaxed from where r²SCAN left them after a search in PBEsol, and corrected for its size, with r²SCAN's changes of energy in a larger supercell of 168 atoms", "program": "Our DFT code, after the semilocal runs in VASP 6.6.1, with our own scripts for the search, the relaxations and the size correction", "known_error": "As it's run here, 19 levels of single donors were 0.10 eV from measured ones on average, or 32% of their mean depth. It gave no value for 1 more, which may be the harder ones. The tests of the method as it's run here weren't blind: the calculation, and our rules for which values count, were refined after results on those cases had been seen, though nothing was fitted to them. With an earlier build of VASP, no larger supercell and the atoms held, a blind test missed our pass mark on 20 donors, whose depths were 0.13 eV from measured ones on average (59% of the mean depth)."}, "values": {"host_band_gap_eV": 5.77, "stable_charges": [1, -1], "transition_levels": [{"charges": "+1/-1", "above_valence_band_eV": 3.94, "below_conduction_band_eV": 1.83}]}}, "DD-RSH-CAM": {"method": {"name": "DD-RSH-CAM supercell at one k-point, with the atoms relaxed from where r²SCAN left them after a search in PBEsol, and corrected for its size, with r²SCAN's changes of energy in a larger supercell of 168 atoms", "program": "Our DFT code, after the semilocal runs in VASP 6.6.1, with our own scripts for the search, the relaxations and the size correction", "known_error": "As it's run here, 20 levels of single donors were 0.15 eV from measured ones on average, or 50% of their mean depth, and mostly too deep. The tests of the method as it's run here weren't blind: the calculation, and our rules for which values count, were refined after results on those cases had been seen, though nothing was fitted to them. With an earlier build of VASP, no larger supercell and the atoms held, a blind test missed our pass mark on 17 donors, whose depths were 0.19 eV from measured ones on average (79% of the mean depth)."}, "values": {"host_band_gap_eV": 6.87, "stable_charges": [1, -1], "transition_levels": [{"charges": "+1/-1", "above_valence_band_eV": 4.63, "below_conduction_band_eV": 2.25}]}}}, "formation_energy_from_the_elements_in_mid_gap": {"about": "The guest comes from its element at 0 K, and any atom that it replaces returns to its own, so no compound limits their chemical potentials. The Fermi level is in the middle of HSE06's gap, and each method has its own lowest charge there. The elements have r²SCAN's structures and magnetic orders in each method, but for weak moments and moves worth under 0.05 eV, and any change that r²SCAN found in a larger supercell is added in each. Unless it's noted otherwise, the r²SCAN and rev-vdW-DF2 values are VASP's, shifted by our DFT code's difference from it on single points in r²SCAN. The HSE06 value comes from the same code and supercells as its levels, with no dispersion forces. The rev-vdW-DF2 value comes from single points in VASP on r²SCAN's structures and spins, at each charge within 0.5 eV of the lowest in r²SCAN. HSE06's and rev-vdW-DF2's formation energies haven't been checked against measurements.", "r²SCAN": {"program": "VASP, shifted towards our DFT code", "charge": 1, "energy_eV": -1.0}, "HSE06": {"program": "our DFT code", "charge": 1, "energy_eV": -0.91, "by_charge_with_fermi_level_at_valence_band_top_eV": {"+1": -3.79, "−1": 4.09}}, "rev-vdW-DF2": {"program": "VASP, shifted towards our DFT code", "charge": 1, "energy_eV": -0.97}, "agreement": {"on_the_sign": "they agree", "spread_eV": 0.09, "spread_as_percent_of_the_mean_size": 9}}, "explaining_quantities": {"about": "These are for the first supercell, and the charges that came out stable, except those whose energy is only an estimate. Each functional relaxes from the last one's structure, and stops once it's predicted to gain under 8 meV more (16 in r²SCAN, after its first step), so distances may be a few hundredths of an Å off its own minimum, or still the last one's. One k-point can split bonds that should be equal, by as much as 6% for a soft centre in a narrow gap, and so a splitting of that size doesn't show a real distortion. A guest's move off its site may be false too. Orbitals are Kohn–Sham ones at the supercell's one k-point, which misses the band edges, and count from that functional's own valence-band top with no correction for the cell's charge, so they aren't transition levels. The nearest atoms needn't all be bonded.", "host_band_edges_on_r²SCAN's_structure_with_the_mean_potentials_aligned": {"r²SCAN": {"valence_band_top_eV": 0.0, "conduction_band_bottom_eV": 4.98}, "HSE06": {"valence_band_top_eV": -0.69, "conduction_band_bottom_eV": 5.08}}, "host_static_permittivity_in_r²SCAN_principal_values": [7.8, 7.8, 7.8], "r²SCAN": {"moments_and_shares": "within VASP's atomic spheres", "nearest_atoms_of_the_replaced_atom_Å": {"Si": [1.73, 1.73, 1.73]}, "by_charge": {"+1": {"no_atom_moved_in_this_functional": true, "nearest_atoms_Å": {"Si": [1.79, 1.8, 1.8]}, "guest_off_its_site_Å": 0.0, "largest_move_of_a_host_atom_Å": 0.07, "the_cell's_moment_μB": 0, "highest_filled_orbital": {"eV": -0.32, "percent_on_the_guest": 0}, "lowest_empty_orbital": {"eV": 5.1, "percent_on_the_guest": 7}}, "-1": {"nearest_atoms_Å": {"Si": [1.64, 1.64], "N": [2.64]}, "guest_off_its_site_Å": 0.21, "largest_move_of_a_host_atom_Å": 1.49, "the_cell's_moment_μB": 0, "highest_filled_orbital": {"eV": 2.4, "percent_on_the_guest": 0}, "lowest_empty_orbital": {"eV": 5.29, "percent_on_the_guest": 0}}}}, "HSE06": {"moments_and_shares": "Hirshfeld's and Voronoi's, in our DFT code", "nearest_atoms_of_the_replaced_atom_Å": {"Si": [1.73, 1.73, 1.73]}, "by_charge": {"+1": {"no_atom_moved_in_this_functional": true, "nearest_atoms_Å": {"Si": [1.79, 1.8, 1.8]}, "guest_off_its_site_Å": 0.0, "largest_move_of_a_host_atom_Å": 0.07, "the_cell's_moment_μB": 0, "highest_filled_orbital": {"eV": -0.34, "percent_on_the_guest": 0}, "lowest_empty_orbital": {"eV": 5.92, "percent_on_the_guest": 5}}, "-1": {"nearest_atoms_Å": {"Si": [1.63, 1.64], "N": [2.64]}, "guest_off_its_site_Å": 0.21, "largest_move_of_a_host_atom_Å": 1.53, "the_cell's_moment_μB": 0, "highest_filled_orbital": {"eV": 2.41, "percent_on_the_guest": 0}, "lowest_empty_orbital": {"eV": 6.1, "percent_on_the_guest": 0}}}}, "DD-RSH-CAM": {"moments_and_shares": "Hirshfeld's and Voronoi's, in our DFT code", "nearest_atoms_of_the_replaced_atom_Å": {"Si": [1.73, 1.73, 1.73]}, "by_charge": {"+1": {"no_atom_moved_in_this_functional": true, "nearest_atoms_Å": {"Si": [1.79, 1.8, 1.8]}, "guest_off_its_site_Å": 0.0, "largest_move_of_a_host_atom_Å": 0.07, "the_cell's_moment_μB": 0, "highest_filled_orbital": {"eV": -0.36, "percent_on_the_guest": 0}, "lowest_empty_orbital": {"eV": 7.02, "percent_on_the_guest": 5}}, "-1": {"nearest_atoms_Å": {"Si": [1.62, 1.63], "N": [2.63]}, "guest_off_its_site_Å": 0.24, "largest_move_of_a_host_atom_Å": 1.51, "the_cell's_moment_μB": 0, "highest_filled_orbital": {"eV": 2.74, "percent_on_the_guest": 0}, "lowest_empty_orbital": {"eV": 7.22, "percent_on_the_guest": 0}}}}}, "structure": {"host": {"relaxed_in": "r²SCAN", "relaxed_by": "our DFT code", "cell": {"a": 7.606, "c": 2.906}, "sites": [["Si", "6h", 0.1754, 0.406, 0.25], ["N", "2c", "1/3", "2/3", 0.25], ["N", "6h", 0.3303, 0.2991, 0.25]], "starting_structure": "a measured one from the Crystallography Open Database"}, "defect_in_r²SCAN": {"supercell_vectors_Å": [[3.803, -6.587, 5.812], [-7.606, 0.0, 5.812], [-3.803, -6.587, -5.812]], "the_16_nearest_atoms_from_the_guest_by_charge_Å": {"+1": [["Si", 1.65, 0.7, 0.0], ["Si", -0.22, -1.78, 0.0], ["Si", -1.44, 1.08, 0.0], ["N", 1.38, 2.39, 0.0], ["N", 1.38, -2.39, 0.0], ["N", -2.76, 0.0, 0.0], ["N", 2.41, 0.21, -1.45], ["N", 2.41, 0.21, 1.45], ["N", -1.02, -2.19, -1.45], ["N", -1.39, 1.98, -1.45], ["N", -1.03, -2.19, 1.45], ["N", -1.39, 1.98, 1.45], ["N", 0.0, 0.0, 2.87], ["N", 0.0, 0.0, -2.87], ["Si", 1.59, 0.68, 2.92], ["Si", 1.59, 0.68, -2.92]], "-1": [["Si", 1.57, 0.48, 0.0], ["Si", -1.41, 0.84, 0.0], ["N", 1.43, 2.21, 0.0], ["N", -1.44, 1.78, -1.46], ["N", -1.46, 1.78, 1.45], ["N", 2.39, 0.02, 1.45], ["N", 2.4, 0.01, -1.45], ["N", -2.8, -0.19, 0.0], ["N", -0.05, -0.25, 2.85], ["N", -0.03, -0.24, -2.85], ["N", 1.45, -2.59, 0.0], ["N", -1.03, -2.6, 1.44], ["N", -1.04, -2.6, -1.45], ["Si", 1.53, 0.44, 2.89], ["Si", 1.55, 0.45, -2.9], ["Si", -1.41, 0.82, 2.89]]}}}, "notes": {"on all the methods": ["Charges from +1 to −1 were calculated, in a supercell of 84 atoms whose images lie 9.6 Å apart. There, at one mean-value k-point, away from Γ, VASP relaxed 72 defect structures with PBEsol, and then, with r²SCAN, the best at each charge that the defect held. A relaxation stops, often at its first step in the second functional, once it is predicted to gain under 4 meV more in the first or 8 meV in the second (16 after its first step), and that gain is counted. One that runs out of steps may have up to 50 meV left. The size correction (after Kumagai and Oba) uses a static permittivity of 7.7 to 7.8 by axis. Of the structures in PBEsol, 28 began from random distortions on the reported site, at charges of +1, 0 and −1. Where PBEsol left other forms near the best there, the lowest few were relaxed in r²SCAN too. Last, two in PBEsol began from the best structure of a nearby charge. That stage found no clearly lower state that is counted. Each of two sites of N had its own search through the charges. The numbers here are for the site N1, on which the defect costs least in r²SCAN, to within 0.05 eV, at a charge of −1.", "The levels on the other site are only for information, and are from r²SCAN's energies in the first supercell, counted from HSE06's valence-band top. On N2 it costs 0.42 eV more in mid-gap, and has (+1/−1) at 4.15 eV; (−1/−3) at 4.72 eV.", "Only the nearest neighbours are listed, so longer bonds may be left out.", "An element's sites are numbered in the order in which the structure lists them.", "Every value leaves out spin–orbit coupling, which in r²SCAN hardly changes the host's gap.", "The host was relaxed with its symmetry kept. On a coarser k-mesh that both codes took, VASP's gap with the supercell's PAW files differs from our DFT code's in HSE06 by −0.003 eV (−0.1%), and in DD-RSH-CAM by +0.005 eV (+0.1%).", "DD-RSH-CAM's share of exact exchange comes from the electronic permittivity in r²SCAN, and wasn't made self-consistent. Fitted to the screening in the random-phase approximation on r²SCAN's bands, its inverse range is 1.46 Å⁻¹.", "The search can still miss a lower structure. In 91 settled defects of a random sample, twelve further random starting structures at each charge that they held lowered the least energy at some Fermi level by over 0.1 eV in 11, in r²SCAN's first supercell. The median of those falls was 0.4 eV (17% of the gap), and the largest 1.9 eV. Counting unstable charges too, 27 of 424 states fell by over 0.1 eV. This record's values include no such further random structures.", "To scale any error here, 0.1 eV is 1.7% of this crystal's gap in HSE06. The tests and other runs of ours that the methods' notes cite mostly used earlier builds of the programs."], "on r²SCAN": ["Aligned by the mean electrostatic potential, HSE06's valence-band top lies 0.69 eV below r²SCAN's, and its conduction-band bottom 0.10 eV above r²SCAN's, whose gap is 4.98 eV with the supercell's settings. Unless it is said below, a deep level stays put while those edges move, so its depth changes by that edge's shift.", "With r²SCAN, VASP also relaxed the states that are stable or nearly so in a larger supercell, of 168 atoms whose images lie 13.2 Å apart, and corrected them likewise. That changed their energies by +0.01 eV at +1, +0.01 eV at 0 and +0.03 eV at −1. The results include those changes, while the structures and the relaxation that follows a capture are the first cell's. Any other charge takes the change of the nearest one that was repeated. Counting from the valence-band top, the first cell alone gave (+1/−1) at 3.99 eV.", "The level (+1/−1) takes more than one electron at once (negative U), and there the charge 0 lies 0.13 eV higher.", "At a charge of +1, it has 3 Si at 1.80 Å, where N had 3 Si at 1.73 Å. At a charge of −1, it has 2 Si at 1.64 Å, where N had 3 Si at 1.73 Å (of which 1 Si is now 3.42 Å away), and one Si atom has moved 1.5 Å away from the defect's site.", "Of that relaxation, 0.19 eV is the correction for the cell's size, mostly for the ions' polarisation beyond it. The motion and its forces are only those within the cell. By the forces that set off that motion, the phonons' mean energy is 75 meV, and so the Huang–Rhys factor is 14. That makes the band 0.67 eV wide at half its height in the cold, and 0.70 eV at 300 K. The two states' parabolas cross 1.8 eV up, which is the classical barrier to capture without light. Any error in HSE06's gap passes into these energies. That isn't among the levels above, since the state at a charge of 0 misses being stable by 0.13 eV where it comes nearest. In that state, with one unpaired electron and 53% of the atoms' spin on one Si, it has 2 Si at 1.64 Å, where N had 3 Si at 1.73 Å (of which 1 Si is now 3.09 Å away), and one Si atom has moved 1.2 Å away from the defect's site. Stiff modes rule the phonons' mean energy, so the Huang–Rhys factor is a lower bound. The hole is taken from its band's edge, though by this method it first traps itself in this crystal, by 0.16 eV, which would lower the zero-phonon line by as much. In our tests of an earlier version of this method in GaN, emission peaks were 0.15 to 0.9 eV too low, or 4 to 26% of its gap.", "N₂ and O₂ are taken as no richer than at 1000 K and 1 bar, and all else is at 0 K. With the Fermi level less than 1.46 eV above the valence-band top its energy is below zero, so it would form until it had pushed the Fermi level back.", "HSE06 often makes so wide a gap too narrow, by a few tenths of an eV or, in the widest, by over 2 eV, so levels may lie further from one edge or both than is given, and one just inside the true gap may be missed. The edges' error also passes into the formation energies of charged states, and of those with a shallow or localised carrier.", "The chemical potentials rest on energies at 0 K in r²SCAN, by our DFT code, of the elements, the host and any competing phases, each relaxed within its symmetry and searched for lower magnetic states in small cells. Those phases were picked from lists of known and predicted crystals by earlier calculations and learned potentials' estimates, so one may have been missed. Unmeasured cells that seem to be only the host with a little of the guest weren't counted."], "on HSE06": ["Our DFT code then relaxed the perfect cell and three of the defect's structures in HSE06, on the same lattice. The perfect cell's atoms hardly moved. The valence-band top and the gap of 5.77 eV are HSE06's by our DFT code for the crystal's own cell, whose atoms were relaxed likewise, but on a k-mesh and with its symmetry kept. That hardly changed the gap.", "At each structure's end our DFT code searched for a lower electronic state, with the net spin free. The atoms were held in that search, so it can miss a state that is lower only once they have moved. For the states that count it found none more than 0.03 eV lower.", "With r²SCAN, VASP also relaxed the states that are stable or nearly so in a larger supercell, of 168 atoms whose images lie 13.2 Å apart, and corrected them likewise. That changed their energies by +0.01 eV at +1, +0.01 eV at 0 and +0.03 eV at −1. HSE06 wasn't run in that cell, and its energies at those charges are given the same changes. Any other charge takes the change of the nearest one that was repeated.", "As the Fermi level rises through the gap, the defect's charge goes from +1 to −1. (+1/−1) lies 3.94 eV above the valence-band top and 1.83 eV below the conduction-band bottom. It takes more than one electron at once (negative U), and there the charge 0 lies 0.21 eV higher.", "Counting from the valence-band top, the study from r²SCAN's energies, in the same gap, has (+1/−1) at 4.00 eV.", "At a charge of +1, it has 3 Si at 1.80 Å, where N had 3 Si at 1.73 Å. At a charge of −1, it has 2 Si at 1.63 Å, where N had 3 Si at 1.73 Å (of which 1 Si is now 3.46 Å away), and one Si atom has moved 1.5 Å away from the defect's site.", "The defect's own relaxation in HSE06 gained 0.00 eV at +1, 0.00 eV at 0 and 0.01 eV at −1.", "The following capture's numbers are only for information, and aren't settled, since one of its two states isn't counted as stable. At a charge of −1 the defect can capture a hole from the valence-band top, which frees 3.73 eV. The atoms then move, by 2.0 amu^½ Å in mass-weighted distance, and give 1.27 eV to phonons, so the emission peaks at 2.46 eV. Of that relaxation, 0.19 eV is the correction for the cell's size, mostly for the ions' polarisation beyond it. The motion and its forces are only those within the cell. By the forces that set off that motion, the phonons' mean energy is 73 meV, and so the Huang–Rhys factor is 17. That makes the band 0.72 eV wide at half its height in the cold, and 0.76 eV at 300 K. The two states' parabolas cross 1.2 eV up, which is the classical barrier to capture without light. Any error in HSE06's gap passes into these energies. This capture is at the level (0/−1), 3.73 eV above the valence-band top and 2.04 eV below the conduction-band bottom. That isn't among the levels above, since the state at a charge of 0 misses being stable by 0.21 eV where it comes nearest. In that state, with one unpaired electron and 52% of the atoms' spin on one Si, it has 2 Si at 1.64 Å, where N had 3 Si at 1.73 Å (of which 1 Si is now 3.11 Å away), and one Si atom has moved 1.2 Å away from the defect's site.", "HSE06 often makes so wide a gap too narrow, by a few tenths of an eV or, in the widest, by over 2 eV, so levels may lie further from one edge or both than is given, and one just inside the true gap may be missed."], "on DD-RSH-CAM": ["Our DFT code then relaxed the perfect cell and three of the defect's structures in DD-RSH-CAM, on the same lattice. The perfect cell's atoms moved by up to 0.01 Å, which gained 0.00 eV, and the defect's structures were given the same moves beforehand. The valence-band top and the gap of 6.87 eV are DD-RSH-CAM's by our DFT code for the crystal's own cell, whose atoms were relaxed likewise, but on a k-mesh and with its symmetry kept. That hardly changed the gap. DD-RSH-CAM's share of exact exchange falls from 100% at short range to 25% at long range, which is the inverse of the crystal's electronic permittivity, and is half way between at 0.3 Å.", "At each structure's end our DFT code searched for a lower electronic state, with the net spin free. The atoms were held in that search, so it can miss a state that is lower only once they have moved. For the states that count it found none more than 0.03 eV lower.", "With r²SCAN, VASP also relaxed the states that are stable or nearly so in a larger supercell, of 168 atoms whose images lie 13.2 Å apart, and corrected them likewise. That changed their energies by +0.01 eV at +1, +0.01 eV at 0 and +0.03 eV at −1. DD-RSH-CAM wasn't run in that cell, and its energies at those charges are given the same changes. Any other charge takes the change of the nearest one that was repeated.", "As the Fermi level rises through the gap, the defect's charge goes from +1 to −1. (+1/−1) lies 4.63 eV above the valence-band top and 2.25 eV below the conduction-band bottom. It takes more than one electron at once (negative U), and there the charge 0 lies 0.15 eV higher.", "Counting from the valence-band top, the study from r²SCAN's energies, in HSE06's gap of 5.8 eV, has (+1/−1) at 4.00 eV. That puts (+1/−1) 1.77 eV below HSE06's conduction-band bottom.", "At a charge of +1, it has 3 Si at 1.80 Å, where N had 3 Si at 1.73 Å. At a charge of −1, it has 2 Si at 1.63 Å, where N had 3 Si at 1.73 Å (of which 1 Si is now 3.46 Å away), and one Si atom has moved 1.5 Å away from the defect's site.", "The defect's own relaxation in DD-RSH-CAM gained 0.00 eV at +1, 0.01 eV at 0 and 0.02 eV at −1.", "The following capture's numbers are only for information, and aren't settled, since one of its two states isn't counted as stable. At a charge of −1 the defect can capture a hole from the valence-band top, which frees 4.48 eV. The atoms then move, by 2.0 amu^½ Å in mass-weighted distance, and give 1.24 eV to phonons, so the emission peaks at 3.23 eV. Of that relaxation, 0.19 eV is the correction for the cell's size, mostly for the ions' polarisation beyond it. The motion and its forces are only those within the cell. By the forces that set off that motion, the phonons' mean energy is 76 meV, and so the Huang–Rhys factor is 16. That makes the band 0.72 eV wide at half its height in the cold, and 0.76 eV at 300 K. The two states' parabolas cross 2.1 eV up, which is the classical barrier to capture without light. Any error in DD-RSH-CAM's gap passes into these energies. This capture is at the level (0/−1), 4.48 eV above the valence-band top and 2.40 eV below the conduction-band bottom. That isn't among the levels above, since the state at a charge of 0 misses being stable by 0.15 eV where it comes nearest. In that state, with one unpaired electron and 52% of the atoms' spin on one Si, it has 2 Si at 1.63 Å, where N had 3 Si at 1.73 Å (of which 1 Si is now 3.11 Å away), and one Si atom has moved 1.2 Å away from the defect's site."]}, "run_times": ["HSE06 single point, with a search for lower states, in our DFT code (84 atoms): 14 s on one H100.", "HSE06 relaxation, with a search for lower states, in our DFT code (84 atoms): 15 s on one H200.", "HSE06 band edges of the host in our DFT code, 2 runs (14 atoms): 9 to 32 s each on 16 vCPUs (AMD EPYC, Intel Xeon).", "HSE06 relaxation of the host's own cell in our DFT code (14 atoms): 15 s on 8 vCPUs (AMD EPYC).", "HSE06 relaxation, with a search for lower states, in our DFT code, 3 runs (84 atoms): 248 to 412 s each on 8 vCPUs (AMD EPYC).", "DD-RSH-CAM single point, with a search for lower states, in our DFT code, 2 runs (84 atoms): 20 to 37 s each on one H200.", "DD-RSH-CAM relaxation, with a search for lower states, in our DFT code (84 atoms): 16 s on one H100.", "DD-RSH-CAM band edges of the host in our DFT code, 2 runs (14 atoms): 15 to 90 s each on 16 vCPUs (AMD EPYC, Intel Xeon).", "DD-RSH-CAM relaxation of the host's own cell in our DFT code (14 atoms): 55 s on 8 vCPUs (Intel Xeon).", "DD-RSH-CAM relaxation, with a search for lower states, in our DFT code, 3 runs (84 atoms): 341 to 653 s each on 8 vCPUs (AMD EPYC).", "HSE06 single point, with a search for lower states, in our DFT code (84 atoms): 21 s on one H200.", "HSE06 single point of a reference in our DFT code, 2 runs (2 atoms): 6 to 10 s each on 8 vCPUs (AMD EPYC).", "r²SCAN single point, with a search for lower states, in our DFT code, 3 runs (84 atoms): 32 to 49 s each on 8 vCPUs (AMD EPYC, Intel Xeon).", "r²SCAN single point of a reference in our DFT code, 2 runs (2 atoms): 3 to 9 s each on 8 vCPUs (AMD EPYC).", "G₀W₀ of the host in our DFT code (14 atoms): 13 s on 16 vCPUs (AMD EPYC).", "G₀W₀ of a doped supercell in our DFT code, 2 runs (84 atoms): 50 to 52 s each on 16 vCPUs (AMD EPYC)."]}